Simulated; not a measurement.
{"formula": "Cu6AuSi", "space_group": "P-6m2", "property": "relaxed structure and formation energy", "method": {"name": "r²SCAN", "program": "dft", "known_error": "On alloys and other crystals with few anions or none in our tests, it missed measured formation enthalpies by 0.05 eV per atom and volumes by 1.5% on average. Its competing phases and elements may have used any of our builds. Put on one zero, their energies agreed within 0.13 meV per atom in nine of ten, but about one magnetic run in fifty ended in another state."}, "notes": ["A learned potential took the relaxation's first steps, and DFT finished it. No distortion of lower symmetry was looked for, except any that an order of spins or orbitals brings, so the crystal may be unstable against one.", "The values with spin–orbit coupling rest on a further run, with no atom moved. All the others leave it out.", "The hull is built from a list of measured and predicted phases of these elements, in the same method. Most of those were relaxed by a learned potential and then loosely by DFT, which in a few left the potential's cell as it was.", "In our tests the cohesive energies of 22 transition metals missed by 0.4 eV per atom on average, and a compound carries its elements' errors in proportion.", "The states at the Fermi level are averaged over about 0.1 eV.", "A label such as Cu1 counts that element's sites, in the structure's order.", "The formation energy is relative to fcc Cu, fcc Au and diamond Si.", "Our list of phases has no other structure of this formula, so none was compared."], "structure": {"cell": {"a": 5.21, "c": 4.22}, "sites": [["Cu", "3j", 0.4977, 0.5023, 0], ["Cu", "3k", 0.827, 0.173, 0.5], ["Au", "1a", 0, 0, 0], ["Si", "1d", "1/3", "2/3", 0.5]], "relaxed_in": "r²SCAN", "before_relaxation": {"source": "a calculated one from the Alexandria database", "space_group": "P-6m2", "cell": {"a": 5.269, "c": 4.287}, "sites": [["Cu", "3j", 0.4981, 0.5019, 0], ["Cu", "3k", 0.8271, 0.1729, 0.5], ["Au", "1a", 0, 0, 0], ["Si", "1d", "1/3", "2/3", 0.5]]}}, "values": {"formation_energy_eV_per_atom": -0.028, "energy_above_hull_meV_per_atom": 40, "cohesive_energy_eV_per_atom": 3.96, "band_gap_eV": 0.0, "states_at_fermi_level_per_eV_per_atom": 0.29, "unenhanced_sommerfeld_coefficient_mJ_per_K2_per_mol_of_atoms": 0.68, "density_g_per_cm3": 10.15, "volume_Å3_per_atom": 12.4, "magnetic_order": "none", "formation_energy_with_spin_orbit_eV_per_atom": -0.034, "band_gap_with_spin_orbit_eV": 0.0, "states_at_fermi_level_with_spin_orbit_per_eV_per_atom": 0.28, "dimensions_of_bonding": 3, "is_polar": false, "nearest_neighbours_Å": {"Cu–Cu": 2.51, "Cu–Si": 2.58, "Cu–Au": 2.6}, "neighbours": {"Cu1": "8 Cu (2 at 2.57, 4 at 2.58 and 2 at 2.64 Å), 2 Si at 2.58 Å and 2 Au at 2.60 Å [anticuboctahedron]", "Cu2": "8 Cu (2 at 2.51, 4 at 2.58 and 2 at 2.70 Å), 2 Si at 2.61 Å and 2 Au at 2.62 Å [anticuboctahedron]", "Au": "12 Cu (6 at 2.60 and 6 at 2.62 Å) [anticuboctahedron]", "Si": "12 Cu (6 at 2.58 and 6 at 2.61 Å) [anticuboctahedron]"}, "shortest_distances_of_other_pairs_Å": {"Au–Si": 3.67}, "lowest_mixture_of_other_formulas": [{"formula": "Cu4Si", "space_group": "P2_13", "share_of_atoms": 0.625, "formation_energy_eV_per_atom": -0.081, "structure_is_from": "our own calculations"}, {"formula": "Cu3Au", "space_group": "Pm-3m", "share_of_atoms": 0.25, "formation_energy_eV_per_atom": -0.041, "structure_is_from": "the Materials Project"}, {"formula": "CuAu", "space_group": "P4/mmm", "share_of_atoms": 0.125, "formation_energy_eV_per_atom": -0.055, "structure_is_from": "the Materials Project"}], "energy_above_that_mixture_meV_per_atom": 40}, "notes_on_the_results": {"notes": ["No lower state came from starting with parallel spins."]}, "run_times": {"relaxation_and_ground_state": ["The learned potential PET-MAD, first guess at the structure, which DFT may not use (8 atoms): 11 s on 4 vCPUs (AMD EPYC).", "r²SCAN single point, 5 runs (8 atoms): from 14 s (150 k-points, spin-polarised) to 32 s (1,200 k-points) on 4 vCPUs (Intel Xeon), summing to 1.8 min.", "r²SCAN relaxation (8 atoms, 441 k-points, 4 steps): 21 s on 4 vCPUs (Intel Xeon).", "r²SCAN relaxation (8 atoms, 1,200 k-points, 4 steps): 12 s on 16 vCPUs (Intel Xeon).", "r²SCAN single point with band energies (8 atoms, 640 k-points, bands at 209 k-points): 61 s on 4 vCPUs (Intel Xeon).", "r²SCAN single point with density of states (8 atoms, 252 k-points, 2,016-point k-mesh for the density of states): 25 s on 4 vCPUs (Intel Xeon).", "r²SCAN+SOC single point with density of states (8 atoms, 252 k-points, 2,016-point k-mesh for the density of states): 40 s on 16 vCPUs (Intel Xeon).", "Together these used 29 vCPU-minutes."]}}